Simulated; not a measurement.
{"formula": "Cs2LiY(BH4)6", "space_group": "Fm-3", "property": "infrared spectrum", "method": {"name": "r²SCAN, from the harmonic vibrations at Γ and the Born charges", "program": "dft", "known_error": "In our tests of r²SCAN on 200 measured infrared and Raman lines of 41 crystals, half of the frequencies were within 1.6% and nine in ten within 7%, soft ones worst, but no intensity was compared with a measurement."}, "notes": ["By symmetry, the optical modes are 5Ag + 5Eg + 11Tg, seen in Raman spectra alone; 15Tu, seen in infrared spectra alone; and 2Au + 2Eu, seen in neither.", "Only a few kinds of bond are examined in naming a mode's motion, so it may also stretch others.", "The lines are at their harmonic, transverse frequencies. Stability away from Γ wasn't calculated. Intensities are areas, averaged over directions and for a mole of the formula as it's written. A relative one has the largest as 100, and is null where symmetry forbids the line. Only the main shares of the kinetic energy are given.", "Harmonic stretches of bonds to H lie several per cent above the real ones.", "The remaining notes are on the crystal's structure and ground state.", "The gap in r²SCAN is typically 20 to 30% too narrow, by our tests."], "structure": {"cell": {"a": 11.099}, "sites": [["Cs", "8c", 0.25, 0.25, 0.25], ["Li", "4a", 0, 0, 0], ["Y", "4b", 0.5, 0.5, 0.5], ["B", "24e", 0.2507, 0, 0], ["H", "48h", 0, 0.0911, 0.1909], ["H", "48h", 0, 0.1851, 0.4092]], "relaxed_in": "r²SCAN", "starting_structure": "a calculated one from the Materials Cloud three-dimensional crystals database, as copied in the data set Massive Atomic Diversity"}, "values": {"infrared_active_lines": 15, "strongest_line_cm-1": 2303, "its_intensity_km_per_mol": 3188, "total_intensity_km_per_mol": 14324, "highest_polar_longitudinal_frequency_cm-1": 2510, "lines": [{"frequency_cm-1": 44, "symmetry": "Tg", "relative_intensity": null, "raman_active": true, "kinetic_energy": "Cs 100%"}, {"frequency_cm-1": 62, "symmetry": "Tu", "relative_intensity": 6, "raman_active": false, "kinetic_energy": "Cs 41%, Y 32%, B 19%"}, {"frequency_cm-1": 104, "symmetry": "Tg", "relative_intensity": null, "raman_active": true, "kinetic_energy": "B 73%, H 27%", "motion": "shifts BH₄ groups"}, {"frequency_cm-1": 119, "symmetry": "Tu", "relative_intensity": 38, "raman_active": false, "kinetic_energy": "Li 93%"}, {"frequency_cm-1": 183, "symmetry": "Tu", "relative_intensity": 8, "raman_active": false, "kinetic_energy": "B 57%, H 27%", "motion": "shifts BH₄ groups"}, {"frequency_cm-1": 201, "symmetry": "Tu", "relative_intensity": 21, "raman_active": false, "kinetic_energy": "B 59%, H 22%, Y 19%", "motion": "shifts BH₄ groups"}, {"frequency_cm-1": 235, "symmetry": "Tg", "relative_intensity": null, "raman_active": true, "kinetic_energy": "B 66%, H 34%", "motion": "shifts BH₄ groups"}, {"frequency_cm-1": 309, "symmetry": "Tg", "relative_intensity": null, "raman_active": true, "kinetic_energy": "H 97%", "motion": "turns BH₄ groups"}, {"frequency_cm-1": 311, "symmetry": "Eg", "relative_intensity": null, "raman_active": true, "kinetic_energy": "B 76%, H 24%", "motion": "shifts BH₄ groups"}, {"frequency_cm-1": 312, "symmetry": "Eu", "relative_intensity": null, "raman_active": false, "kinetic_energy": "H 100%", "motion": "turns BH₄ groups"}, {"frequency_cm-1": 325, "symmetry": "Tu", "relative_intensity": 12, "raman_active": false, "kinetic_energy": "H 59%, B 28%"}, {"frequency_cm-1": 366, "symmetry": "Tu", "relative_intensity": 7, "raman_active": false, "kinetic_energy": "H 56%, B 42%", "motion": "shifts BH₄ groups"}, {"frequency_cm-1": 381, "symmetry": "Tg", "relative_intensity": null, "raman_active": true, "kinetic_energy": "H 93%", "motion": "turns BH₄ groups"}, {"frequency_cm-1": 406, "symmetry": "Ag", "relative_intensity": null, "raman_active": true, "kinetic_energy": "B 80%, H 20%", "motion": "shifts BH₄ groups"}, {"frequency_cm-1": 419, "symmetry": "Au", "relative_intensity": null, "raman_active": false, "kinetic_energy": "H 100%", "motion": "turns BH₄ groups"}, {"frequency_cm-1": 607, "symmetry": "Tu", "relative_intensity": 0, "raman_active": false, "kinetic_energy": "H 95%", "motion": "turns BH₄ groups"}, {"frequency_cm-1": 645, "symmetry": "Tg", "relative_intensity": null, "raman_active": true, "kinetic_energy": "H 96%", "motion": "turns BH₄ groups"}, {"frequency_cm-1": 1062, "symmetry": "Tu", "relative_intensity": 16, "raman_active": false, "kinetic_energy": "H 84%, B 16%", "motion": "bends BH₄ groups"}, {"frequency_cm-1": 1063, "symmetry": "Tg", "relative_intensity": null, "raman_active": true, "kinetic_energy": "H 84%, B 16%", "motion": "bends BH₄ groups"}, {"frequency_cm-1": 1161, "symmetry": "Tu", "relative_intensity": 52, "raman_active": false, "kinetic_energy": "H 85%, B 15%", "motion": "bends BH₄ groups"}, {"frequency_cm-1": 1166, "symmetry": "Eg", "relative_intensity": null, "raman_active": true, "kinetic_energy": "H 85%", "motion": "bends BH₄ groups"}, {"frequency_cm-1": 1182, "symmetry": "Tg", "relative_intensity": null, "raman_active": true, "kinetic_energy": "H 92%", "motion": "bends BH₄ groups"}, {"frequency_cm-1": 1184, "symmetry": "Eu", "relative_intensity": null, "raman_active": false, "kinetic_energy": "H 100%", "motion": "bends BH₄ groups"}, {"frequency_cm-1": 1184, "symmetry": "Ag", "relative_intensity": null, "raman_active": true, "kinetic_energy": "H 89%", "motion": "bends BH₄ groups"}, {"frequency_cm-1": 1185, "symmetry": "Tu", "relative_intensity": 3, "raman_active": false, "kinetic_energy": "H 87%", "motion": "bends BH₄ groups"}, {"frequency_cm-1": 1191, "symmetry": "Tg", "relative_intensity": null, "raman_active": true, "kinetic_energy": "H 96%", "motion": "bends BH₄ groups"}, {"frequency_cm-1": 1201, "symmetry": "Au", "relative_intensity": null, "raman_active": false, "kinetic_energy": "H 100%", "motion": "bends BH₄ groups"}, {"frequency_cm-1": 1327, "symmetry": "Tu", "relative_intensity": 34, "raman_active": false, "kinetic_energy": "H 99%", "motion": "bends BH₄ groups"}, {"frequency_cm-1": 1336, "symmetry": "Eg", "relative_intensity": null, "raman_active": true, "kinetic_energy": "H 99%", "motion": "bends BH₄ groups"}, {"frequency_cm-1": 1349, "symmetry": "Ag", "relative_intensity": null, "raman_active": true, "kinetic_energy": "H 99%", "motion": "bends BH₄ groups"}, {"frequency_cm-1": 2303, "symmetry": "Tu", "relative_intensity": 100, "raman_active": false, "kinetic_energy": "H 97%", "motion": "stretches B–H"}, {"frequency_cm-1": 2306, "symmetry": "Eg", "relative_intensity": null, "raman_active": true, "kinetic_energy": "H 97%", "motion": "stretches B–H"}, {"frequency_cm-1": 2320, "symmetry": "Ag", "relative_intensity": null, "raman_active": true, "kinetic_energy": "H 98%", "motion": "stretches B–H"}, {"frequency_cm-1": 2320, "symmetry": "Tu", "relative_intensity": 51, "raman_active": false, "kinetic_energy": "H 91%", "motion": "stretches B–H antisymmetrically"}, {"frequency_cm-1": 2334, "symmetry": "Tg", "relative_intensity": null, "raman_active": true, "kinetic_energy": "H 91%", "motion": "stretches B–H antisymmetrically"}, {"frequency_cm-1": 2456, "symmetry": "Eg", "relative_intensity": null, "raman_active": true, "kinetic_energy": "H 95%", "motion": "stretches B–H"}, {"frequency_cm-1": 2460, "symmetry": "Tu", "relative_intensity": 67, "raman_active": false, "kinetic_energy": "H 94%", "motion": "stretches B–H"}, {"frequency_cm-1": 2478, "symmetry": "Ag", "relative_intensity": null, "raman_active": true, "kinetic_energy": "H 94%", "motion": "stretches B–H"}, {"frequency_cm-1": 2504, "symmetry": "Tg", "relative_intensity": null, "raman_active": true, "kinetic_energy": "H 90%", "motion": "stretches B–H antisymmetrically"}, {"frequency_cm-1": 2505, "symmetry": "Tu", "relative_intensity": 34, "raman_active": false, "kinetic_energy": "H 90%", "motion": "stretches B–H antisymmetrically"}]}, "ground_state": {"method": "r²SCAN", "program": "dft", "energy_above_hull_meV_per_atom": 0, "magnetic_order": "none"}, "notes_on_the_results": {"notes": ["The Born charges, as means over directions and each element's atoms, are 1.33 for Cs, 1.31 for Li, 3.22 for Y, 0.28 for B and −0.37 for H. A line's dipole needn't follow from the mean Born charges, since their principal values run from −0.77 to −0.16 for H. A flat surface's strongest phonon polariton, at which the permittivity is −1, lies at 2327 cm⁻¹, and most of its motion is that of lines of higher frequency than the one at 2303 cm⁻¹."]}, "run_times": {"this_property": ["r²SCAN DFPT Γ-point phonons, permittivity and Born charges with their ground state (34 atoms, 3×3×3 k-mesh, 4×4×4 k-mesh for the field's response in a reduced basis, 8×8×8 k-mesh for the sum of the electric susceptibility): 2.6 min on 16 vCPUs (AMD EPYC)."]}}